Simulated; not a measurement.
{"formula": "Sr4Ca3Mg", "space_group": "P4/mmm", "property": "surface energy and work function", "of": {"face": "(1 0 0)", "terminations": ["Ca2Mg (out of Ca3Mg), with 4 Sr at 2.09 Å beneath it as cut", "Ca (out of Ca3Mg), with 4 Sr at 2.10 Å beneath it as cut"]}, "method": {"name": "r²SCAN on a slab", "program": "dft", "known_error": "In our r²SCAN tests, work functions were 0.2 eV too low on average and up to 0.7 (37 faces of 16 crystals), and five elements' mean surface energies within 21% of measurement; compounds' are untested."}, "notes": ["The surface stress is rough: in our test on one face of a metal, it went from 0.8 to 1.9 N/m with the mesh and the thickness.", "The cut shares one plane's atoms unevenly between the two sides, and a face that ends in a whole plane can have very different values.", "The cut breaks 13.5 Sr–Ca (4.11 to 4.12 Å), 4.5 Sr–Mg (3.62 Å), 4.5 Sr–Sr (4.19 Å) and 3.4 Ca–Ca (4.19 Å) bonds per nm², for the two new faces together.", "The slab's two sides differ, so its energy and stress are their means, and any pair of numbers is in the order of the terminations.", "The slab is bare and stoichiometric. A learned potential (PET-OMat) chose its cut and starting positions, from which r²SCAN relaxed it, with its middle held. A reconstruction may have been missed, and no other thickness was tried."], "caution": "Some of these results are doubtful; see the notes after them.", "values": {"mean_surface_energy_J_per_m2": 0.52, "work_function_eV": [2.9, 2.74], "mean_tensile_surface_stress_averaged_over_directions_N_per_m": 0.2, "outer_atoms_move_out_from_slab_middle_A": [{"Ca": -0.19, "Mg": -0.05}, {"Ca": -0.35}]}, "structure": {"cell": {"a": 4.19, "c": 21.239}, "sites": [["Sr", "2g", 0, 0, 0.1338], ["Sr", "2g", 0, 0, 0.4023], ["Ca", "1c", 0.5, 0.5, 0], ["Ca", "2h", 0.5, 0.5, 0.2677], ["Mg", "1d", 0.5, 0.5, 0.5]], "relaxed_in": "r²SCAN", "starting_structure": "a calculated one from the Alexandria database", "slab": {"atoms": 24, "thickness_A": 12.6, "surface_cell": {"a": 4.19, "b": 21.24, "gamma": 90.0}}}, "ground_state": {"method": "r²SCAN", "program": "dft", "energy_above_hull_meV_per_atom": 38, "magnetic_order": "none"}, "notes_on_the_results": {"notes": ["Another cut of this face gives 0.52 J/m², as the mean of its two sides.", "Another cut of this face gives 0.53 J/m², as the mean of its two sides.", "Another cut of this face, which the learned potential puts about as low or lower, wasn't calculated to the end or failed a check."]}, "run_times": {"this_property": ["The learned potential PET-OMat, first guess at the structure, which DFT may not use (8 atoms): 14 s on 4 vCPUs (AMD EPYC).", "The learned potential PET-OMat, screening and relaxations of candidate slabs, 3 runs (at most 112 atoms): from 32 s (1 face) to 3.9 min (15 faces) on 16 vCPUs, summing to 5.5 min.", "r²SCAN relaxation in a fixed cell, 9 runs (cell with vacuum): from 16 s (8 atoms, 81 k-points, 3 steps) to 3.1 min (24 atoms, 18 k-points, 6 steps) on 16 vCPUs (Intel Xeon), summing to 18 min.", "r²SCAN single point, 2 runs (8 atoms, 169 k-points, cell with vacuum): 33 to 34 s each on 4 vCPUs (Intel Xeon).", "r²SCAN single point, 11 runs: from 12 s (8 atoms, 676 k-points) to 3.3 min (48 atoms, 26 k-points, cell with vacuum) on 16 vCPUs, summing to 12 min.", "Together these used 9.7 vCPU-hours.", "These runs were for 9 cuts of its faces together."]}}